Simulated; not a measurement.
{"formula": "Cs2RbAg2F7", "space_group": "I4/mmm", "property": "relaxed structure and formation energy", "method": {"name": "r²SCAN", "program": "dft", "known_error": "On oxides and halides in our tests, it missed measured formation enthalpies by 0.07 eV per atom and volumes by 1% on average. Its competing phases and elements may have used any of our builds. Put on one zero, their energies agreed within 0.13 meV per atom in nine of ten, but about one magnetic run in fifty ended in another state."}, "notes": ["A learned potential took the relaxation's first steps, and DFT finished it. No distortion of lower symmetry was looked for, except any that an order of spins or orbitals brings, so the crystal may be unstable against one.", "The hull is built from a list of measured and predicted phases of these elements, in the same method. Most of those were relaxed by a learned potential and then loosely by DFT, which in a few left the potential's cell as it was.", "In our tests the cohesive energies of 22 transition metals missed by 0.4 eV per atom on average, and a compound carries its elements' errors in proportion.", "The states at the Fermi level are averaged over about 0.1 eV.", "A label such as F1 counts that element's sites, in the structure's order.", "The formation energy is relative to bcc Cs, bcc Rb, fcc Ag and F₂ molecules.", "Our list of phases has no other structure of this formula, so none was compared.", "Without a U, r²SCAN can turn an insulating oxide or halide with moments into a metal.", "r²SCAN can give a metal moments that are too large, or that the real one lacks, and can choose the wrong order."], "caution": "Some of these results are doubtful; see the notes after them.", "values": {"formation_energy_eV_per_atom": -2.209, "energy_above_hull_meV_per_atom": 8, "cohesive_energy_eV_per_atom": 3.38, "band_gap_eV": 0.0, "states_at_fermi_level_per_eV_per_atom": 0.21, "unenhanced_sommerfeld_coefficient_mJ_per_K2_per_mol_of_atoms": 0.5, "density_g_per_cm3": 5.16, "volume_Å3_per_atom": 18.79, "magnetic_order": "antiferromagnetic", "kind_of_order_is_decided_in_this_method": false, "net_moment_μB_per_formula_unit": 0.0, "dimensions_of_bonding": 3, "is_polar": false, "nearest_neighbours_Å": {"Ag–F": 2.13, "Cs–F": 3.0, "Rb–F": 3.02}, "neighbours": {"Cs": "9 F (1 at 3.00, 4 at 3.09 and 4 at 3.13 Å)", "Rb": "12 F (8 at 3.02 and 4 at 3.12 Å) [RbF₁₂ cuboctahedron]", "Ag": "6 F (1 at 2.13, 1 at 2.19 and 4 at 2.21 Å) [AgF₆ octahedron]", "F1": "2 Ag at 2.13 Å (180° apart) and 4 Rb at 3.12 Å", "F2": "1 Ag at 2.19 Å and 5 Cs (1 at 3.00 and 4 at 3.13 Å)", "F3": "2 Ag at 2.21 Å (176° apart), 2 Rb at 3.02 Å and 2 Cs at 3.09 Å"}, "shortest_distances_of_other_pairs_Å": {"Cs–Ag": 3.76, "Rb–Ag": 3.78}, "lowest_mixture_of_other_formulas": [{"formula": "Cs3Ag2F7", "space_group": "Ccce", "share_of_atoms": 0.667, "formation_energy_eV_per_atom": -2.225, "structure_is_by_analogy": true}, {"formula": "RbAgF3", "space_group": "I4/mcm", "share_of_atoms": 0.278, "formation_energy_eV_per_atom": -2.067, "structure_is_from": "the Materials Project"}, {"formula": "RbF", "space_group": "Fm-3m", "share_of_atoms": 0.056, "formation_energy_eV_per_atom": -2.87, "structure_is_from": "the Materials Project"}], "energy_above_that_mixture_meV_per_atom": 8}, "structure": {"cell": {"a": 4.417, "c": 23.106}, "sites": [["Cs", "4e", 0, 0, 0.1828], ["Rb", "2a", 0, 0, 0], ["Ag", "4e", 0, 0, 0.4076], ["F", "2b", 0, 0, 0.5], ["F", "4e", 0, 0, 0.3128], ["F", "8g", 0, 0.5, 0.0893]], "relaxed_in": "r²SCAN", "before_relaxation": {"source": "a calculated one from the Alexandria database", "space_group": "I4/mmm", "cell": {"a": 4.511, "c": 23.422}, "sites": [["Cs", "4e", 0, 0, 0.1826], ["Rb", "2a", 0, 0, 0], ["Ag", "4e", 0, 0, 0.4072], ["F", "2b", 0, 0, 0.5], ["F", "4e", 0, 0, 0.3124], ["F", "8g", 0, 0.5, 0.09]]}}, "notes_on_the_results": {"notes": ["Through its 6 F, Ag shares corners with 5 Ag (Ag–F–Ag 176 to 180°). That count leaves out Cs and Rb.", "The magnetic order is undecided, since the lowest states are too close to rank with confidence."]}, "run_times": {"relaxation_and_ground_state": ["The learned potential PET-MAD, first guess at the structure, which DFT may not use (12 atoms): 15 s on 4 vCPUs (Intel Xeon).", "r²SCAN single point, 10 runs: from 11 s (12 atoms, 100 k-points, light settings) to 34 s (24 atoms, 50 k-points, spin-polarised, light settings) on 4 vCPUs (Intel Xeon), summing to 3.1 min.", "r²SCAN single point, 7 runs (spin-polarised): from 8 s (24 atoms, 64 k-points, light settings) to 93 s (24 atoms, 288 k-points) on 16 vCPUs (Intel Xeon), summing to 3.9 min.", "r²SCAN relaxation, 2 runs (12 atoms, 243 k-points, spin-polarised, 4 steps): 11 to 15 s each on 16 vCPUs (Intel Xeon).", "r²SCAN single point with band energies (12 atoms, 576 k-points, bands at 127 k-points, spin-polarised): 1.9 min on 16 vCPUs (Intel Xeon).", "Together these used 1.9 vCPU-hours."]}}